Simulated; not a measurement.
{"formula": "MnAlW2O8", "space_group": "Pc", "property": "infrared spectrum", "method": {"name": "r²SCAN+U (U = 1.7 eV on Mn and 3 eV on W), from the harmonic vibrations at Γ and the Born charges, with those charges from Berry phases, and with the electronic permittivity in HSE06", "program": "dft", "known_error": "In our tests of r²SCAN on 200 measured infrared and Raman lines of 41 crystals, half of the frequencies were within 1.6% and nine in ten within 7%, soft ones worst, but no intensity was compared with a measurement; none of those tests was on a magnet."}, "notes": ["In our tests HSE06's electronic permittivity was 5% below the measured one in MnO, and 7 to 25% below PBEsol+U's in four oxides.", "By symmetry, the optical modes are 34A′ + 35A″, seen in both Raman and infrared spectra.", "Only a few kinds of bond are examined in naming a mode's motion, so it may also stretch others.", "The lines are at their harmonic, transverse frequencies. Stability away from Γ wasn't calculated. Intensities are areas, averaged over directions and for a mole of the formula as it's written. A relative one has the largest as 100. Brackets give the direction of the field that is absorbed. Only the main shares of the kinetic energy are given.", "The values leave out spin–orbit coupling.", "The remaining notes are on the crystal's structure and ground state.", "The gap in r²SCAN+U may be too narrow, but a U on Mo or W can also open a gap in a crystal that is really a metal.", "The magnetic orders were compared without spin–orbit coupling, which is strong on W, and can change which is lowest.", "r²SCAN+U can choose the wrong magnetic order, or give one to a crystal that really has none."], "caution": "Some of these results are doubtful; see the notes after them.", "values": {"infrared_active_lines": 69, "strongest_line_cm-1": 305, "its_intensity_km_per_mol": 1269, "total_intensity_km_per_mol": 13720, "highest_polar_longitudinal_frequency_cm-1": 878, "lines": [{"frequency_cm-1": 97, "symmetry": "A″ (∥ b)", "relative_intensity": 0, "raman_active": true, "kinetic_energy": "W 84%"}, {"frequency_cm-1": 101, "symmetry": "A′ (⊥ b)", "relative_intensity": 3, "raman_active": true, "kinetic_energy": "W 81%"}, {"frequency_cm-1": 105, "symmetry": "A′ (⊥ b)", "relative_intensity": 0, "raman_active": true, "kinetic_energy": "W 76%, O 21%"}, {"frequency_cm-1": 114, "symmetry": "A″ (∥ b)", "relative_intensity": 0, "raman_active": true, "kinetic_energy": "W 84%"}, {"frequency_cm-1": 145, "symmetry": "A′ (⊥ b)", "relative_intensity": 1, "raman_active": true, "kinetic_energy": "W 69%, Mn 20%"}, {"frequency_cm-1": 150, "symmetry": "A″ (∥ b)", "relative_intensity": 0, "raman_active": true, "kinetic_energy": "W 53%, Mn 29%"}, {"frequency_cm-1": 155, "symmetry": "A″ (∥ b)", "relative_intensity": 0, "raman_active": true, "kinetic_energy": "W 75%, O 18%"}, {"frequency_cm-1": 172, "symmetry": "A′ (⊥ b)", "relative_intensity": 7, "raman_active": true, "kinetic_energy": "Mn 78%"}, {"frequency_cm-1": 178, "symmetry": "A″ (∥ b)", "relative_intensity": 2, "raman_active": true, "kinetic_energy": "W 47%, Mn 42%"}, {"frequency_cm-1": 184, "symmetry": "A″ (∥ b)", "relative_intensity": 0, "raman_active": true, "kinetic_energy": "W 57%, Mn 24%"}, {"frequency_cm-1": 188, "symmetry": "A′ (⊥ b)", "relative_intensity": 4, "raman_active": true, "kinetic_energy": "O 48%, Mn 24%"}, {"frequency_cm-1": 202, "symmetry": "A″ (∥ b)", "relative_intensity": 0, "raman_active": true, "kinetic_energy": "Mn 47%, O 43%"}, {"frequency_cm-1": 215, "symmetry": "A′ (⊥ b)", "relative_intensity": 8, "raman_active": true, "kinetic_energy": "W 59%, O 20%, Mn 19%"}, {"frequency_cm-1": 221, "symmetry": "A″ (∥ b)", "relative_intensity": 5, "raman_active": true, "kinetic_energy": "Mn 59%, O 26%"}, {"frequency_cm-1": 223, "symmetry": "A′ (⊥ b)", "relative_intensity": 11, "raman_active": true, "kinetic_energy": "Mn 45%, W 33%, O 19%"}, {"frequency_cm-1": 234, "symmetry": "A″ (∥ b)", "relative_intensity": 1, "raman_active": true, "kinetic_energy": "O 70%, Mn 16%"}, {"frequency_cm-1": 236, "symmetry": "A′ (⊥ b)", "relative_intensity": 12, "raman_active": true, "kinetic_energy": "O 74%"}, {"frequency_cm-1": 255, "symmetry": "A′ (⊥ b)", "relative_intensity": 17, "raman_active": true, "kinetic_energy": "Mn 34%, O 28%, W 22%"}, {"frequency_cm-1": 258, "symmetry": "A″ (∥ b)", "relative_intensity": 6, "raman_active": true, "kinetic_energy": "O 57%, Al 21%"}, {"frequency_cm-1": 275, "symmetry": "A′ (⊥ b)", "relative_intensity": 13, "raman_active": true, "kinetic_energy": "O 82%"}, {"frequency_cm-1": 275, "symmetry": "A″ (∥ b)", "relative_intensity": 4, "raman_active": true, "kinetic_energy": "O 63%, Al 16%"}, {"frequency_cm-1": 283, "symmetry": "A′ (⊥ b)", "relative_intensity": 29, "raman_active": true, "kinetic_energy": "O 81%"}, {"frequency_cm-1": 283, "symmetry": "A″ (∥ b)", "relative_intensity": 10, "raman_active": true, "kinetic_energy": "O 66%, Al 22%"}, {"frequency_cm-1": 293, "symmetry": "A′ (⊥ b)", "relative_intensity": 23, "raman_active": true, "kinetic_energy": "O 77%"}, {"frequency_cm-1": 294, "symmetry": "A′ (⊥ b)", "relative_intensity": 40, "raman_active": true, "kinetic_energy": "O 74%"}, {"frequency_cm-1": 298, "symmetry": "A′ (⊥ b)", "relative_intensity": 77, "raman_active": true, "kinetic_energy": "O 50%, Al 20%, W 16%"}, {"frequency_cm-1": 305, "symmetry": "A″ (∥ b)", "relative_intensity": 100, "raman_active": true, "kinetic_energy": "O 73%"}, {"frequency_cm-1": 313, "symmetry": "A″ (∥ b)", "relative_intensity": 5, "raman_active": true, "kinetic_energy": "O 78%"}, {"frequency_cm-1": 325, "symmetry": "A′ (⊥ b)", "relative_intensity": 11, "raman_active": true, "kinetic_energy": "O 92%"}, {"frequency_cm-1": 329, "symmetry": "A′ (⊥ b)", "relative_intensity": 16, "raman_active": true, "kinetic_energy": "O 80%"}, {"frequency_cm-1": 341, "symmetry": "A″ (∥ b)", "relative_intensity": 0, "raman_active": true, "kinetic_energy": "O 88%"}, {"frequency_cm-1": 352, "symmetry": "A″ (∥ b)", "relative_intensity": 2, "raman_active": true, "kinetic_energy": "O 64%, Al 27%"}, {"frequency_cm-1": 356, "symmetry": "A″ (∥ b)", "relative_intensity": 25, "raman_active": true, "kinetic_energy": "O 84%"}, {"frequency_cm-1": 363, "symmetry": "A′ (⊥ b)", "relative_intensity": 0, "raman_active": true, "kinetic_energy": "O 91%"}, {"frequency_cm-1": 365, "symmetry": "A″ (∥ b)", "relative_intensity": 2, "raman_active": true, "kinetic_energy": "O 89%"}, {"frequency_cm-1": 372, "symmetry": "A′ (⊥ b)", "relative_intensity": 40, "raman_active": true, "kinetic_energy": "Al 61%, O 36%"}, {"frequency_cm-1": 384, "symmetry": "A″ (∥ b)", "relative_intensity": 0, "raman_active": true, "kinetic_energy": "O 90%"}, {"frequency_cm-1": 406, "symmetry": "A″ (∥ b)", "relative_intensity": 8, "raman_active": true, "kinetic_energy": "O 56%, Al 32%"}, {"frequency_cm-1": 435, "symmetry": "A″ (∥ b)", "relative_intensity": 3, "raman_active": true, "kinetic_energy": "O 84%"}, {"frequency_cm-1": 435, "symmetry": "A′ (⊥ b)", "relative_intensity": 9, "raman_active": true, "kinetic_energy": "O 94%"}, {"frequency_cm-1": 440, "symmetry": "A′ (⊥ b)", "relative_intensity": 25, "raman_active": true, "kinetic_energy": "O 73%, Al 22%"}, {"frequency_cm-1": 458, "symmetry": "A′ (⊥ b)", "relative_intensity": 11, "raman_active": true, "kinetic_energy": "O 90%"}, {"frequency_cm-1": 469, "symmetry": "A″ (∥ b)", "relative_intensity": 3, "raman_active": true, "kinetic_energy": "O 93%"}, {"frequency_cm-1": 478, "symmetry": "A″ (∥ b)", "relative_intensity": 0, "raman_active": true, "kinetic_energy": "O 82%, Al 16%", "motion": "stretches W–O"}, {"frequency_cm-1": 479, "symmetry": "A′ (⊥ b)", "relative_intensity": 10, "raman_active": true, "kinetic_energy": "O 91%", "motion": "stretches W–O"}, {"frequency_cm-1": 489, "symmetry": "A′ (⊥ b)", "relative_intensity": 27, "raman_active": true, "kinetic_energy": "O 75%, Al 23%"}, {"frequency_cm-1": 491, "symmetry": "A″ (∥ b)", "relative_intensity": 6, "raman_active": true, "kinetic_energy": "O 90%", "motion": "stretches W–O"}, {"frequency_cm-1": 493, "symmetry": "A′ (⊥ b)", "relative_intensity": 96, "raman_active": true, "kinetic_energy": "O 94%", "motion": "stretches W–O"}, {"frequency_cm-1": 509, "symmetry": "A″ (∥ b)", "relative_intensity": 29, "raman_active": true, "kinetic_energy": "O 82%", "motion": "stretches W–O"}, {"frequency_cm-1": 513, "symmetry": "A′ (⊥ b)", "relative_intensity": 13, "raman_active": true, "kinetic_energy": "O 97%", "motion": "stretches W–O"}, {"frequency_cm-1": 532, "symmetry": "A′ (⊥ b)", "relative_intensity": 10, "raman_active": true, "kinetic_energy": "O 82%, Al 16%"}, {"frequency_cm-1": 542, "symmetry": "A″ (∥ b)", "relative_intensity": 10, "raman_active": true, "kinetic_energy": "O 85%", "motion": "stretches W–O"}, {"frequency_cm-1": 555, "symmetry": "A′ (⊥ b)", "relative_intensity": 43, "raman_active": true, "kinetic_energy": "O 92%", "motion": "stretches W–O"}, {"frequency_cm-1": 567, "symmetry": "A″ (∥ b)", "relative_intensity": 1, "raman_active": true, "kinetic_energy": "O 90%", "motion": "stretches W–O"}, {"frequency_cm-1": 569, "symmetry": "A″ (∥ b)", "relative_intensity": 58, "raman_active": true, "kinetic_energy": "O 90%", "motion": "stretches W–O"}, {"frequency_cm-1": 598, "symmetry": "A″ (∥ b)", "relative_intensity": 15, "raman_active": true, "kinetic_energy": "O 94%", "motion": "stretches W–O"}, {"frequency_cm-1": 609, "symmetry": "A′ (⊥ b)", "relative_intensity": 0, "raman_active": true, "kinetic_energy": "O 97%", "motion": "stretches W–O"}, {"frequency_cm-1": 622, "symmetry": "A″ (∥ b)", "relative_intensity": 5, "raman_active": true, "kinetic_energy": "O 96%", "motion": "stretches W–O"}, {"frequency_cm-1": 625, "symmetry": "A′ (⊥ b)", "relative_intensity": 3, "raman_active": true, "kinetic_energy": "O 96%", "motion": "stretches W–O"}, {"frequency_cm-1": 670, "symmetry": "A″ (∥ b)", "relative_intensity": 19, "raman_active": true, "kinetic_energy": "O 96%", "motion": "stretches W–O"}, {"frequency_cm-1": 681, "symmetry": "A′ (⊥ b)", "relative_intensity": 15, "raman_active": true, "kinetic_energy": "O 91%", "motion": "stretches W–O"}, {"frequency_cm-1": 685, "symmetry": "A′ (⊥ b)", "relative_intensity": 71, "raman_active": true, "kinetic_energy": "O 94%", "motion": "stretches W–O"}, {"frequency_cm-1": 702, "symmetry": "A′ (⊥ b)", "relative_intensity": 87, "raman_active": true, "kinetic_energy": "O 95%", "motion": "stretches W–O"}, {"frequency_cm-1": 738, "symmetry": "A″ (∥ b)", "relative_intensity": 0, "raman_active": true, "kinetic_energy": "O 94%", "motion": "stretches W–O"}, {"frequency_cm-1": 805, "symmetry": "A″ (∥ b)", "relative_intensity": 19, "raman_active": true, "kinetic_energy": "O 96%", "motion": "stretches W–O"}, {"frequency_cm-1": 823, "symmetry": "A″ (∥ b)", "relative_intensity": 2, "raman_active": true, "kinetic_energy": "O 95%", "motion": "stretches W–O"}, {"frequency_cm-1": 835, "symmetry": "A′ (⊥ b)", "relative_intensity": 5, "raman_active": true, "kinetic_energy": "O 99%", "motion": "stretches W–O"}, {"frequency_cm-1": 869, "symmetry": "A′ (⊥ b)", "relative_intensity": 2, "raman_active": true, "kinetic_energy": "O 97%", "motion": "stretches W–O"}, {"frequency_cm-1": 871, "symmetry": "A″ (∥ b)", "relative_intensity": 1, "raman_active": true, "kinetic_energy": "O 93%", "motion": "stretches W–O"}]}, "structure": {"cell": {"a": 5.025, "b": 5.576, "c": 10.366, "beta": 117.93}, "sites": [["Mn", "2a", 0, 0.154, 0], ["Al", "2a", 0.4984, 0.1654, 0.5011], ["W", "2a", 0.2422, 0.3247, 0.7468], ["W", "2a", 0.7425, 0.3337, 0.2504], ["O", "2a", 0.18, 0.3817, 0.3576], ["O", "2a", 0.2572, 0.1042, 0.8785], ["O", "2a", 0.2841, 0.1396, 0.6025], ["O", "2a", 0.325, 0.39, 0.1391], ["O", "2a", 0.6905, 0.3798, 0.8511], ["O", "2a", 0.7023, 0.1459, 0.3844], ["O", "2a", 0.7521, 0.1069, 0.1235], ["O", "2a", 0.7977, 0.3865, 0.6263]], "relaxed_in": "r²SCAN+U (U = 1.7 eV on Mn and 3 eV on W)", "starting_structure": "a calculated one from the Materials Project"}, "ground_state": {"method": "r²SCAN+U", "program": "dft", "energy_above_hull_meV_per_atom": 66, "magnetic_order": "antiferromagnetic"}, "notes_on_the_results": {"notes": ["The second strongest line, at 493 cm⁻¹, is 96% as strong as the strongest, so a small error could make them change places.", "The Born charges, as means over directions and each element's atoms, are 2.69 for Mn, 3.99 for Al, 6.11 for W and −2.36 for O. A line's dipole needn't follow from the mean Born charges, since their principal values run from 4.29 to 8.11 for W and from −4.36 to −1.02 for O.", "The remaining notes are on the crystal's structure and ground state.", "The ground state's band edges weren't searched for again with spin–orbit coupling, so its gap with that may be too wide."]}, "run_times": {"this_property": ["r²SCAN+U finite-difference Γ-point phonons with their ground state (48 atoms, 32 k-points, spin-polarised): 59 min on 16 vCPUs (Intel Xeon).", "r²SCAN+U single point with Berry-phase polarisation, 73 runs (48 atoms, 54 k-points, spin-polarised): 21 s to 3.9 min each on 16 vCPUs, summing to 2.6 h.", "HSE06 single point (48 atoms, 12 k-points, spin-polarised): 6.4 min on 16 vCPUs (AMD EPYC).", "HSE06 DFPT permittivity and Born charges with their ground state (48 atoms, 12 k-points, further k-points of its own for the field's response, spin-polarised): 21 min on 32 vCPUs (Intel Xeon).", "Together these used 70 vCPU-hours."]}}